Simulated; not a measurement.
{"series": "a molecule that passivates one dangling bond and frees an H atom (at H126, a dangling bond on Si, backed by three Si) in a stack of HfSiO₄ on Si(001), by the molecule", "what_changes": "the molecule", "about": "These values are gathered from the members' own records, and the series may have further members that aren't given here. A pair of members is compared in the methods that have both. The methods disagree on it if two put it in opposite orders, each by more than any stated margin, and it's otherwise too close to tell if one is within that margin. Signs are counted likewise. A percentage is null where the mean size is within the margin. Agreement between methods doesn't show that they're right.", "quantities": [{"quantity": "the barrier from the start, in eV", "methods_and_checks": ["Plane-wave PAW DFT, with waves that fade out about a cutoff of 510 eV and end at 561, the one k-point (¼, ¼, ¼) and 0.01 eV of Gaussian smearing. A learned potential proposed each route, and r²SCAN and HSE06 each relaxed its ends and its elastic band, unless a member's note says otherwise. The other hybrids are single points on HSE06's path, and the other functionals on r²SCAN's. Each member has its own lowest route, so the partner atoms can differ, as well as what the series changes. A route has a start and an end. Each is this route's own local minimum, with the reactants or the products side by side, and their lowest form can lie well under it. A site alone was relaxed once from the clean stack's structure, with no search for lower forms. Against 10 measured activation energies of H₂'s reaction with dangling bonds and of the H's loss, with zero-point terms, HSE06 was 0.35 eV off on average (16% of their size). That missed our marks, but beat predicting no change between like cases. The others' mean misses were: HISS 0.36 eV (17%), r²SCAN 0.39 eV (18%). At the Si and Ge of a channel, its barriers counted from H₂ in the gas were on average 0.33 eV too low (21%), and its energies to free an H atom 0.48 eV too high (18%). Some of the measured barriers count from H₂ dissolved in the oxide, which could move that first error by 0.1 eV (6%) either way. Those are all in Si, SiGe, SiC or SiO₂, and no other material's, passivant's or step's energy was checked."], "members": [{"member": "HCl", "note": "In HSE06 and r²SCAN the H that is given off ends bonded to Si3, and not as a free atom.", "HISS": 0.8}, {"member": "HF", "note": "In HSE06 and r²SCAN the H that is given off ends bonded to Si16, and not as a free atom.", "HSE06": 1.44, "HISS": 1.65, "LC-ωPBE": 1.66, "r²SCAN": 1.41, "r²SCAN+rVV10": 1.43, "RPBE": 1.14}, {"member": "H₂", "note": "In HSE06 and r²SCAN the H that is given off ends bonded to Si14, and not as a free atom. In HSE06 and r²SCAN the program warned that an end may lie above its minimum, which would make the barrier from it too low. In HSE06 the path passes a well of at least 0.41 eV, so it is more than one step, and only one of its tops was climbed. In r²SCAN the path passes a well of at least 0.64 eV, so it is more than one step, and only one of its tops was climbed. In r²SCAN the path dips at least 0.13 eV under its end on that side of the top, so the barrier from that dip is higher.", "HISS": 1.08, "LC-ωPBE": 1.04, "r²SCAN": 1.03, "r²SCAN+rVV10": 1.02, "RPBE": 1.11}, {"member": "H₂O", "note": "In HSE06 and r²SCAN the H that is given off ends bonded to Si15, and not as a free atom. In HSE06 and r²SCAN the program warned that an end may lie above its minimum, which would make the barrier from it too low. In HSE06 the path passes a well of at least 0.61 eV, so it is more than one step, and only one of its tops was climbed. In HSE06 the path dips at least 0.53 eV under its start on that side of the top, so the barrier from that dip is higher. In r²SCAN the path passes a well of at least 0.37 eV, so it is more than one step, and only one of its tops was climbed. In r²SCAN the path dips at least 0.06 eV under its start on that side of the top, so the barrier from that dip is higher. In r²SCAN the path dips at least 0.37 eV under its end on that side of the top, so the barrier from that dip is higher.", "HSE06": 0.93, "HISS": 1.02, "LC-ωPBE": 1.0, "r²SCAN": 0.86, "r²SCAN+rVV10": 0.85, "RPBE": 0.9}]}, {"quantity": "the reverse barrier, in eV", "methods_and_checks": ["Plane-wave PAW DFT, with waves that fade out about a cutoff of 510 eV and end at 561, the one k-point (¼, ¼, ¼) and 0.01 eV of Gaussian smearing. A learned potential proposed each route, and r²SCAN and HSE06 each relaxed its ends and its elastic band, unless a member's note says otherwise. The other hybrids are single points on HSE06's path, and the other functionals on r²SCAN's. Each member has its own lowest route, so the partner atoms can differ, as well as what the series changes. A route has a start and an end. Each is this route's own local minimum, with the reactants or the products side by side, and their lowest form can lie well under it. A site alone was relaxed once from the clean stack's structure, with no search for lower forms. Against 10 measured activation energies of H₂'s reaction with dangling bonds and of the H's loss, with zero-point terms, HSE06 was 0.35 eV off on average (16% of their size). That missed our marks, but beat predicting no change between like cases. The others' mean misses were: HISS 0.36 eV (17%), r²SCAN 0.39 eV (18%). At the Si and Ge of a channel, its barriers counted from H₂ in the gas were on average 0.33 eV too low (21%), and its energies to free an H atom 0.48 eV too high (18%). Some of the measured barriers count from H₂ dissolved in the oxide, which could move that first error by 0.1 eV (6%) either way. Those are all in Si, SiGe, SiC or SiO₂, and no other material's, passivant's or step's energy was checked."], "members": [{"member": "HCl", "note": "In HSE06 and r²SCAN the H that is given off ends bonded to Si3, and not as a free atom.", "HSE06": 1.95, "HISS": 2.29, "LC-ωPBE": 2.59, "r²SCAN": 1.86, "r²SCAN+rVV10": 1.83, "RPBE": 1.58}, {"member": "HF", "note": "In HSE06 and r²SCAN the H that is given off ends bonded to Si16, and not as a free atom.", "HSE06": 1.64, "HISS": 1.83, "LC-ωPBE": 1.87, "r²SCAN": 1.7, "r²SCAN+rVV10": 1.69, "RPBE": 1.47}, {"member": "H₂O", "note": "In HSE06 and r²SCAN the H that is given off ends bonded to Si15, and not as a free atom. In HSE06 and r²SCAN the program warned that an end may lie above its minimum, which would make the barrier from it too low. In HSE06 the path passes a well of at least 0.61 eV, so it is more than one step, and only one of its tops was climbed. In HSE06 the path dips at least 0.53 eV under its start on that side of the top, so the barrier from that dip is higher. In r²SCAN the path passes a well of at least 0.37 eV, so it is more than one step, and only one of its tops was climbed. In r²SCAN the path dips at least 0.06 eV under its start on that side of the top, so the barrier from that dip is higher. In r²SCAN the path dips at least 0.37 eV under its end on that side of the top, so the barrier from that dip is higher.", "HSE06": 1.11, "HISS": 1.25, "LC-ωPBE": 1.23, "r²SCAN": 1.1, "r²SCAN+rVV10": 1.07, "RPBE": 1.04}], "agreement": {"margin": 0.05, "all methods": {"on_each_member's_sign": {"agree": 3, "disagree": 0}, "on_each_pair's_order": {"agree": 3, "disagree": 0}}, "HISS against HSE06": {"on_each_member's_sign": {"agree": 3, "disagree": 0}, "on_each_pair's_order": {"agree": 3, "disagree": 0}, "mean_difference": 0.223, "mean_absolute_difference_as_percent_of_the_mean_size": 14.3, "mean_absolute_difference_in_changes_between_members_as_percent_of_their_mean_size": 23.8}, "LC-ωPBE against HSE06": {"on_each_member's_sign": {"agree": 3, "disagree": 0}, "on_each_pair's_order": {"agree": 3, "disagree": 0}, "mean_difference": 0.33, "mean_absolute_difference_as_percent_of_the_mean_size": 21.1, "mean_absolute_difference_in_changes_between_members_as_percent_of_their_mean_size": 61.9}, "r²SCAN against HSE06": {"on_each_member's_sign": {"agree": 3, "disagree": 0}, "on_each_pair's_order": {"agree": 3, "disagree": 0}, "mean_difference": -0.0133, "mean_absolute_difference_as_percent_of_the_mean_size": 3.4, "mean_absolute_difference_in_changes_between_members_as_percent_of_their_mean_size": 17.9}, "r²SCAN+rVV10 against HSE06": {"on_each_member's_sign": {"agree": 3, "disagree": 0}, "on_each_pair's_order": {"agree": 3, "disagree": 0}, "mean_difference": -0.0367, "mean_absolute_difference_as_percent_of_the_mean_size": 4.5, "mean_absolute_difference_in_changes_between_members_as_percent_of_their_mean_size": 20.2}, "RPBE against HSE06": {"on_each_member's_sign": {"agree": 3, "disagree": 0}, "on_each_pair's_order": {"agree": 3, "disagree": 0}, "mean_difference": -0.203, "mean_absolute_difference_as_percent_of_the_mean_size": 13.0, "mean_absolute_difference_in_changes_between_members_as_percent_of_their_mean_size": 35.7}}}, {"quantity": "the reaction energy, in eV", "methods_and_checks": ["Plane-wave PAW DFT, with waves that fade out about a cutoff of 510 eV and end at 561, the one k-point (¼, ¼, ¼) and 0.01 eV of Gaussian smearing. A learned potential proposed each route, and r²SCAN and HSE06 each relaxed its ends and its elastic band, unless a member's note says otherwise. The other hybrids are single points on HSE06's path, and the other functionals on r²SCAN's. Each member has its own lowest route, so the partner atoms can differ, as well as what the series changes. A route has a start and an end. Each is this route's own local minimum, with the reactants or the products side by side, and their lowest form can lie well under it. A site alone was relaxed once from the clean stack's structure, with no search for lower forms. Against 10 measured activation energies of H₂'s reaction with dangling bonds and of the H's loss, with zero-point terms, HSE06 was 0.35 eV off on average (16% of their size). That missed our marks, but beat predicting no change between like cases. The others' mean misses were: HISS 0.36 eV (17%), r²SCAN 0.39 eV (18%). At the Si and Ge of a channel, its barriers counted from H₂ in the gas were on average 0.33 eV too low (21%), and its energies to free an H atom 0.48 eV too high (18%). Some of the measured barriers count from H₂ dissolved in the oxide, which could move that first error by 0.1 eV (6%) either way. Those are all in Si, SiGe, SiC or SiO₂, and no other material's, passivant's or step's energy was checked."], "members": [{"member": "HCl", "note": "In HSE06 and r²SCAN the H that is given off ends bonded to Si3, and not as a free atom.", "HSE06": -1.32, "LC-ωPBE": -1.55, "r²SCAN": -1.32, "r²SCAN+rVV10": -1.3, "RPBE": -1.16}, {"member": "HF", "note": "In HSE06 and r²SCAN the H that is given off ends bonded to Si16, and not as a free atom.", "HSE06": -0.19, "HISS": -0.19, "LC-ωPBE": -0.21, "r²SCAN": -0.28, "r²SCAN+rVV10": -0.25, "RPBE": -0.33}, {"member": "H₂O", "note": "In HSE06 and r²SCAN the H that is given off ends bonded to Si15, and not as a free atom. In HSE06 and r²SCAN the program warned that an end may lie above its minimum, which would make the barrier from it too low. In HSE06 the path passes a well of at least 0.61 eV, so it is more than one step, and only one of its tops was climbed. In HSE06 the path dips at least 0.53 eV under its start on that side of the top, so the barrier from that dip is higher. In r²SCAN the path passes a well of at least 0.37 eV, so it is more than one step, and only one of its tops was climbed. In r²SCAN the path dips at least 0.06 eV under its start on that side of the top, so the barrier from that dip is higher. In r²SCAN the path dips at least 0.37 eV under its end on that side of the top, so the barrier from that dip is higher.", "HSE06": -0.17, "HISS": -0.23, "LC-ωPBE": -0.23, "r²SCAN": -0.25, "r²SCAN+rVV10": -0.22, "RPBE": -0.14}]}, {"quantity": "the top's height over the separated reactants, with the site neutral, any molecule in the gas and any carrier at the band edge of Si, in eV", "methods_and_checks": ["Plane-wave PAW DFT, with waves that fade out about a cutoff of 510 eV and end at 561, the one k-point (¼, ¼, ¼) and 0.01 eV of Gaussian smearing. A learned potential proposed each route, and r²SCAN and HSE06 each relaxed its ends and its elastic band, unless a member's note says otherwise. The other hybrids are single points on HSE06's path, and the other functionals on r²SCAN's. Each member has its own lowest route, so the partner atoms can differ, as well as what the series changes. A route has a start and an end. Each is this route's own local minimum, with the reactants or the products side by side, and their lowest form can lie well under it. A site alone was relaxed once from the clean stack's structure, with no search for lower forms. Against 10 measured activation energies of H₂'s reaction with dangling bonds and of the H's loss, with zero-point terms, HSE06 was 0.35 eV off on average (16% of their size). That missed our marks, but beat predicting no change between like cases. The others' mean misses were: HISS 0.36 eV (17%), r²SCAN 0.39 eV (18%). At the Si and Ge of a channel, its barriers counted from H₂ in the gas were on average 0.33 eV too low (21%), and its energies to free an H atom 0.48 eV too high (18%). Some of the measured barriers count from H₂ dissolved in the oxide, which could move that first error by 0.1 eV (6%) either way. Those are all in Si, SiGe, SiC or SiO₂, and no other material's, passivant's or step's energy was checked."], "members": [{"member": "HCl", "note": "In HSE06 and r²SCAN the H that is given off ends bonded to Si3, and not as a free atom."}, {"member": "HF", "note": "In HSE06 and r²SCAN the H that is given off ends bonded to Si16, and not as a free atom.", "HSE06": 1.22, "HISS": 1.37, "LC-ωPBE": 1.42, "r²SCAN": 1.0, "r²SCAN+rVV10": 0.86, "RPBE": 1.27}, {"member": "H₂", "note": "In HSE06 and r²SCAN the H that is given off ends bonded to Si14, and not as a free atom. In HSE06 and r²SCAN the program warned that an end may lie above its minimum, which would make the barrier from it too low. In HSE06 the path passes a well of at least 0.41 eV, so it is more than one step, and only one of its tops was climbed. In r²SCAN the path passes a well of at least 0.64 eV, so it is more than one step, and only one of its tops was climbed. In r²SCAN the path dips at least 0.13 eV under its end on that side of the top, so the barrier from that dip is higher.", "HSE06": 1.17, "r²SCAN": 1.11, "r²SCAN+rVV10": 1.0, "RPBE": 1.42}, {"member": "H₂O", "note": "In HSE06 and r²SCAN the H that is given off ends bonded to Si15, and not as a free atom. In HSE06 and r²SCAN the program warned that an end may lie above its minimum, which would make the barrier from it too low. In HSE06 the path passes a well of at least 0.61 eV, so it is more than one step, and only one of its tops was climbed. In HSE06 the path dips at least 0.53 eV under its start on that side of the top, so the barrier from that dip is higher. In r²SCAN the path passes a well of at least 0.37 eV, so it is more than one step, and only one of its tops was climbed. In r²SCAN the path dips at least 0.06 eV under its start on that side of the top, so the barrier from that dip is higher. In r²SCAN the path dips at least 0.37 eV under its end on that side of the top, so the barrier from that dip is higher.", "HSE06": 0.92, "HISS": 0.97, "LC-ωPBE": 0.97, "RPBE": 1.22}]}, {"quantity": "the reaction energy between the separated reactants and products, in eV", "methods_and_checks": ["Plane-wave PAW DFT, with waves that fade out about a cutoff of 510 eV and end at 561, the one k-point (¼, ¼, ¼) and 0.01 eV of Gaussian smearing. A learned potential proposed each route, and r²SCAN and HSE06 each relaxed its ends and its elastic band, unless a member's note says otherwise. The other hybrids are single points on HSE06's path, and the other functionals on r²SCAN's. Each member has its own lowest route, so the partner atoms can differ, as well as what the series changes. A route has a start and an end. Each is this route's own local minimum, with the reactants or the products side by side, and their lowest form can lie well under it. A site alone was relaxed once from the clean stack's structure, with no search for lower forms. Against 10 measured activation energies of H₂'s reaction with dangling bonds and of the H's loss, with zero-point terms, HSE06 was 0.35 eV off on average (16% of their size). That missed our marks, but beat predicting no change between like cases. The others' mean misses were: HISS 0.36 eV (17%), r²SCAN 0.39 eV (18%). At the Si and Ge of a channel, its barriers counted from H₂ in the gas were on average 0.33 eV too low (21%), and its energies to free an H atom 0.48 eV too high (18%). Some of the measured barriers count from H₂ dissolved in the oxide, which could move that first error by 0.1 eV (6%) either way. Those are all in Si, SiGe, SiC or SiO₂, and no other material's, passivant's or step's energy was checked."], "members": [{"member": "HCl", "note": "In HSE06 and r²SCAN the H that is given off ends bonded to Si3, and not as a free atom.", "HSE06": 0.73, "HISS": 0.64, "LC-ωPBE": 0.6, "r²SCAN": 0.64, "RPBE": 1.15}, {"member": "HF", "note": "In HSE06 and r²SCAN the H that is given off ends bonded to Si16, and not as a free atom.", "HSE06": 0.29, "HISS": 0.19, "LC-ωPBE": 0.14, "r²SCAN": 0.22, "r²SCAN+rVV10": 0.15, "RPBE": 0.5}, {"member": "H₂", "note": "In HSE06 and r²SCAN the H that is given off ends bonded to Si14, and not as a free atom. In HSE06 and r²SCAN the program warned that an end may lie above its minimum, which would make the barrier from it too low. In HSE06 the path passes a well of at least 0.41 eV, so it is more than one step, and only one of its tops was climbed. In r²SCAN the path passes a well of at least 0.64 eV, so it is more than one step, and only one of its tops was climbed. In r²SCAN the path dips at least 0.13 eV under its end on that side of the top, so the barrier from that dip is higher.", "HSE06": 1.08, "HISS": 1.01, "LC-ωPBE": 0.95, "r²SCAN": 1.2, "r²SCAN+rVV10": 1.17, "RPBE": 1.28}]}]}